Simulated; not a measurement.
{"material": "amorphous SiO₂/largely crystalline HfO₂ with an oxide layer of 50% Al and 50% Dy, at 3.6×10¹⁴ cations/cm²", "family": "thinner and thicker dipole layers between amorphous silica and largely crystalline hafnia", "design": {"dopant": "Al", "codopant": "Dy", "share": 50, "cations": 4}, "added_cations_1e14_per_cm2": {"Al": 1.81, "Dy": 1.81}, "method": "Learned potentials made this structure. NEP89 quenched the two films, and PET-MAD relaxed them, and then, with every mass set to 25 u, melted the middle of the stack at 5000 K, held it at 3200 K for 4.5 ps, cooled it to 1400 K in 9 ps and then to 100 K, and relaxed it. r²SCAN in our DFT code at 500 eV (PAW, Γ point, dipole correction) then relaxed it for up to 12 steps, towards 0.12 eV/Å. Atoms tagged 0 stayed where the potentials put them, and those tagged 2 moved as one body. The undoped stacks' and crystalline oxides' values were calculated beforehand in our DFT code, with the same PAW files. A threshold shift is the vacuum step of a blank, which is the same stack with a layer of HfO₂, less this stack's. The learned potential is poor for open 4f shells, so it melted Y in place of Dy, and only the DFT relaxation tells the two apart. There Dy is trivalent, with its 4f electrons held in the core, so their levels are left out of the gap. The blank's layer has as many cations as this one. What HSE06 adds to the blank is taken from a blank with eight. No cell was tested for whether bonds still join the silica to the hafnia.", "check_against_measurements": "At this dose the method failed its check. With La, Al and Y, mean shifts from the blank were 0.165 V off, where predicting no shift gives 0.166, though the three came out in the measured order. From the stack with no layer, which wasn't the check's zero, they were 0.05 V off. The measured values were interpolated or scaled from other doses, and the other elements and quantities are unchecked at this one. Measured with Al alone, in other stacks: +40 mV for each 10¹⁴/cm² (Suarez-Segovia et al., IEEE Electron Device Letters), and +0.12 V for 0.56 nm of its oxide (Zheng et al., IEEE Transactions on Electron Devices, 2022). Measured with Dy alone, in other stacks: about −0.25 V from a 1 nm cap, of which an unknown share reached the interface (Van Elshocht et al., Journal of Vacuum Science and Technology B 27, 209, 2009).", "limits": "There is no silicon channel, gate metal or fixed charge, and the layer was put at the interface by hand. The potentials have no explicit long-range electrostatics. PET-MAD's energies favour large dipoles more than r²SCAN's do, so it probably exaggerates differences between layers. The slab's free faces can set its gap. The melt's height is fixed by an assumed volume for each oxide, which the added thickness mostly repeats.", "note": "This is one small glass. Its step scatters from glass to glass by 0.6 to 1.2 V, depending on the layer, so only the mean of many is a prediction. A state's shares are as our DFT code divides it among the atoms, and another division would give other shares.", "caution": "Some of these results are doubtful; see the notes after them.", "zero_of_the_shifts": "The blank only adds HfO₂ to HfO₂, which should shift nothing, yet its vacuum step lies 0.21 ± 0.05 V from that of the stack with no layer, for an unknown cause. So the zero of these shifts is unsure by about that much, and those from the blank were mostly more negative than the measured ones. This layer's mean shift is negative from the blank and positive from the stack with no layer, so the calculation doesn't show which way it moves a threshold.", "threshold_shift_of_all_cells_V": {"mean": -0.112, "standard_error": 0.088, "cells": 124, "mean_from_the_stack_with_no_layer": 0.103}, "r2SCAN": {"vacuum_step_hafnia_less_silica_eV": 1.827, "slab_gap_eV": 1.779, "highest_filled_state_shares": {"O": 0.95, "Si": 0.0, "Hf": 0.05, "Dy": 0.0, "Al": 0.0}, "lowest_empty_state_shares": {"O": 0.57, "Si": 0.43, "Hf": 0.0, "Dy": 0.0, "Al": 0.0}, "threshold_shift_V": -3.529, "largest_force_left_eV_per_angstrom": 0.822, "dopants": {"Al": {"effective_coordination_number": 3.91, "oxygen_bond_angstrom": 1.761, "share_of_its_oxygens_on_Si": 0.75, "share_of_its_oxygens_on_Hf": 0.5}, "Dy": {"effective_coordination_number": 4.82, "oxygen_bond_angstrom": 2.226, "share_of_its_oxygens_on_Si": 0.36, "share_of_its_oxygens_on_Hf": 0.82}}, "Si_O_Si_bridges": 40, "oxygens_on_one_Si": 15, "O_O_bonds": 0}, "structure_from_the_learned_potentials": {"cell_angstrom": [10.5, 10.5, 28.0], "elements": "O Si Si O O Si Si O O Si O O Si O O O O O Si O O O O O O O O O Si O O Si O O O Si Si O O O Si O O O Si O O Si O O Si Si Si O Si O O O O Si O O Si Si Si O Si Si O O O O O O Hf O Hf Hf O O O O Hf Hf O Hf O O O O O O Hf Hf O O Hf Hf O O Hf O O Hf Hf O O O O Hf Hf O O Hf O O Hf O O O O O Hf O O Hf O Hf O Hf O O O O Hf O O O Hf O O O O Hf O O Dy Al O Al O Dy O O", "tags": "0111010000010110100011110101010100000000111101111010001110010101110110011122112221212211122212112211221222211112112111221212121112222212112211211111111111", "positions_angstrom": [[0.079, 10.281, 7.78], [9.992, 2.528, 13.584], [6.608, 4.901, 11.394], [0.715, 3.5, 9.901], [1.404, 2.57, 7.577], [7.401, 3.679, 8.962], [5.028, 10.358, 7.145], [2.867, 2.865, 5.466], [10.083, 4.404, 7.8], [9.795, 4.608, 6.189], [2.537, 8.238, 8.549], [5.634, 3.714, 11.767], [1.362, 2.436, 5.955], [9.823, 8.592, 14.266], [5.757, 7.853, 9.666], [9.0, 10.304, 5.621], [8.595, 3.048, 9.693], [5.268, 10.115, 8.724], [1.043, 3.939, 8.376], [8.203, 4.44, 5.838], [0.041, 8.995, 9.851], [5.84, 6.294, 11.659], [9.649, 9.988, 11.95], [1.316, 6.849, 10.456], [4.459, 1.349, 6.841], [5.322, 10.135, 14.056], [0.972, 0.906, 5.565], [8.133, 9.535, 9.693], [0.024, 10.211, 6.143], [3.9, 3.874, 16.113], [4.045, 9.175, 6.612], [4.702, 2.568, 15.45], [6.815, 3.069, 7.621], [0.403, 8.743, 5.622], [2.076, 5.134, 7.982], [9.358, 0.05, 8.833], [3.682, 5.298, 8.204], [0.218, 3.483, 5.428], [10.279, 6.094, 5.739], [7.656, 1.917, 5.502], [4.801, 6.859, 10.575], [2.626, 6.465, 15.246], [2.469, 5.482, 12.484], [3.109, 1.54, 16.125], [0.621, 7.326, 6.362], [4.098, 5.621, 9.732], [5.549, 1.373, 16.362], [6.216, 9.379, 9.864], [6.057, 9.865, 11.368], [2.228, 7.192, 6.151], [9.289, 8.831, 10.907], [4.264, 2.882, 6.313], [7.805, 0.562, 6.367], [8.265, 0.832, 7.912], [6.393, 10.44, 12.907], [4.231, 2.369, 13.907], [6.685, 4.865, 9.65], [6.435, 10.212, 6.362], [4.238, 3.925, 7.57], [2.224, 6.969, 11.865], [4.31, 6.599, 7.45], [7.699, 9.698, 13.523], [3.308, 7.849, 7.16], [9.985, 2.562, 10.424], [1.086, 7.861, 9.226], [10.032, 1.062, 9.871], [7.058, 3.302, 6.05], [9.284, 9.898, 13.53], [3.62, 7.641, 11.32], [5.545, 3.432, 5.433], [0.199, 7.421, 7.946], [9.905, 0.871, 14.076], [2.008, 8.844, 18.232], [8.969, 3.458, 14.345], [4.187, 3.739, 21.046], [0.305, 3.742, 22.52], [2.96, 10.36, 17.51], [1.275, 1.112, 15.348], [5.603, 5.494, 20.563], [3.073, 5.489, 20.758], [2.747, 0.238, 22.569], [2.075, 9.701, 15.305], [6.851, 1.988, 22.146], [10.408, 5.46, 18.338], [8.324, 5.49, 20.758], [6.852, 8.988, 22.146], [6.89, 0.111, 18.612], [10.36, 7.777, 16.61], [4.521, 7.359, 18.947], [7.996, 7.238, 22.57], [5.556, 3.742, 22.518], [5.6, 1.992, 20.561], [2.041, 4.871, 14.307], [1.602, 8.987, 22.148], [6.783, 1.467, 12.714], [9.602, 0.133, 18.993], [1.602, 5.488, 22.149], [4.188, 7.24, 21.047], [8.809, 7.46, 11.417], [0.399, 0.176, 16.88], [1.602, 1.988, 22.146], [0.306, 0.242, 22.52], [6.911, 7.062, 17.901], [9.439, 3.739, 21.046], [9.438, 7.241, 21.046], [0.305, 7.244, 22.522], [0.351, 1.993, 20.563], [1.942, 1.504, 18.459], [7.157, 9.124, 16.356], [1.26, 7.896, 14.948], [8.257, 7.385, 16.404], [3.074, 8.988, 20.758], [0.342, 5.764, 14.299], [7.96, 3.67, 16.17], [7.997, 0.238, 22.569], [6.618, 3.632, 17.753], [5.903, 8.802, 18.378], [1.728, 4.982, 17.852], [2.746, 7.236, 22.571], [3.073, 1.991, 20.757], [9.658, 7.278, 18.949], [8.324, 8.99, 20.758], [2.607, 3.22, 17.602], [2.748, 3.738, 22.572], [7.659, 6.437, 14.866], [9.437, 0.24, 21.045], [1.07, 2.784, 13.952], [5.964, 1.764, 18.473], [4.346, 0.393, 18.883], [4.187, 0.24, 21.045], [5.555, 0.244, 22.519], [0.353, 5.494, 20.564], [8.324, 1.99, 20.756], [5.555, 7.242, 22.522], [0.104, 9.007, 18.319], [0.352, 8.992, 20.562], [4.631, 9.323, 16.838], [9.754, 3.699, 18.953], [6.852, 5.488, 22.148], [5.602, 8.992, 20.563], [4.199, 3.557, 18.882], [8.062, 4.808, 11.96], [7.998, 3.738, 22.571], [10.318, 1.824, 18.181], [8.703, 2.098, 16.96], [1.524, 7.936, 12.915], [8.994, 6.219, 13.253], [5.802, 2.795, 13.209], [0.821, 2.767, 16.546], [5.791, 10.082, 15.734], [6.219, 3.334, 14.92], [5.362, 5.452, 18.319], [9.853, 2.588, 11.983], [8.968, 5.316, 16.904]]}, "structure_after_r2SCAN": {"cell_angstrom": [10.5, 10.5, 28.0], "elements": "O Si Si O O Si Si O O Si O O Si O O O O O Si O O O O O O O O O Si O O Si O O O Si Si O O O Si O O O Si O O Si O O Si Si Si O Si O O O O Si O O Si Si Si O Si Si O O O O O O Hf O Hf Hf O O O O Hf Hf O Hf O O O O O O Hf Hf O O Hf Hf O O Hf O O Hf Hf O O O O Hf Hf O O Hf O O Hf O O O O O Hf O O Hf O Hf O Hf O O O O Hf O O O Hf O O O O Hf O O Dy Al O Al O Dy O O", "tags": "0111010000010110100011110101010100000000111101111010001110010101110110011122112221212211122212112211221222211112112111221212121112222212112211211111111111", "positions_angstrom": [[0.079, 10.281, 7.78], [9.709, 2.441, 13.615], [6.293, 4.694, 11.628], [0.721, 3.485, 9.903], [1.404, 2.57, 7.577], [7.233, 3.462, 9.096], [5.028, 10.358, 7.145], [2.867, 2.865, 5.466], [10.083, 4.404, 7.8], [9.795, 4.608, 6.189], [2.537, 8.238, 8.549], [5.142, 3.917, 12.344], [1.362, 2.436, 5.955], [9.53, 8.458, 13.998], [5.636, 7.814, 9.6], [9.0, 10.304, 5.621], [8.626, 3.142, 9.638], [5.268, 10.115, 8.724], [1.043, 3.939, 8.376], [8.203, 4.44, 5.838], [-0.077, 9.024, 9.81], [5.862, 6.25, 11.559], [9.223, 9.906, 11.836], [1.266, 6.908, 10.454], [4.459, 1.349, 6.841], [5.01, 9.78, 14.016], [0.972, 0.906, 5.565], [8.017, 9.455, 9.569], [0.024, 10.211, 6.143], [3.522, 3.56, 16.362], [4.045, 9.175, 6.612], [4.153, 2.178, 15.633], [6.815, 3.069, 7.621], [0.403, 8.743, 5.622], [2.076, 5.134, 7.982], [9.358, 0.05, 8.833], [3.682, 5.298, 8.204], [0.218, 3.483, 5.428], [10.279, 6.094, 5.739], [7.656, 1.917, 5.502], [4.744, 6.838, 10.586], [2.126, 6.242, 15.33], [2.318, 5.418, 12.439], [2.622, 1.289, 16.208], [0.621, 7.326, 6.362], [4.043, 5.617, 9.729], [5.0, 0.897, 16.421], [6.17, 9.308, 9.846], [6.04, 9.668, 11.379], [2.228, 7.192, 6.151], [9.105, 8.722, 10.79], [4.264, 2.882, 6.313], [7.805, 0.562, 6.367], [8.265, 0.832, 7.912], [6.044, 10.327, 12.922], [3.666, 2.161, 14.064], [6.182, 4.182, 9.963], [6.435, 10.212, 6.362], [4.238, 3.925, 7.57], [2.132, 6.935, 11.903], [4.31, 6.599, 7.45], [7.435, 9.944, 13.613], [3.308, 7.849, 7.16], [9.959, 2.593, 10.437], [1.059, 7.9, 9.227], [9.97, 1.082, 9.887], [7.058, 3.302, 6.05], [8.99, 9.835, 13.441], [3.567, 7.576, 11.38], [5.545, 3.432, 5.433], [0.199, 7.421, 7.946], [9.761, 0.732, 13.929], [1.455, 8.374, 18.204], [8.498, 3.054, 14.392], [3.545, 3.163, 21.068], [-0.337, 3.165, 22.542], [2.395, 9.901, 17.506], [0.763, 0.838, 15.463], [4.96, 4.918, 20.585], [2.43, 4.912, 20.78], [2.105, -0.339, 22.591], [1.669, 9.456, 15.355], [6.208, 1.412, 22.168], [9.799, 4.886, 18.404], [7.682, 4.913, 20.78], [6.209, 8.411, 22.168], [6.286, -0.466, 18.678], [9.749, 7.503, 16.466], [3.899, 6.793, 18.947], [7.354, 6.661, 22.592], [4.914, 3.166, 22.54], [4.958, 1.415, 20.583], [1.699, 4.739, 14.195], [0.96, 8.41, 22.17], [6.049, 1.362, 12.59], [9.03, -0.43, 18.995], [0.959, 4.911, 22.171], [3.546, 6.663, 21.069], [8.7, 7.282, 11.157], [-0.089, -0.26, 16.888], [0.959, 1.412, 22.168], [-0.337, -0.335, 22.542], [6.261, 6.534, 17.87], [8.796, 3.162, 21.068], [8.795, 6.664, 21.068], [-0.337, 6.667, 22.544], [-0.292, 1.416, 20.585], [1.393, 1.064, 18.459], [6.643, 8.665, 16.368], [0.813, 7.7, 14.954], [7.693, 6.927, 16.472], [2.432, 8.412, 20.78], [-0.006, 5.625, 14.034], [7.482, 3.093, 16.289], [7.355, -0.339, 22.591], [6.13, 3.062, 17.867], [5.242, 8.251, 18.406], [1.136, 4.572, 17.901], [2.104, 6.659, 22.593], [2.431, 1.414, 20.779], [9.076, 6.744, 18.881], [7.681, 8.413, 20.78], [2.05, 2.828, 17.668], [2.105, 3.162, 22.594], [7.279, 6.306, 14.732], [8.795, -0.337, 21.067], [0.72, 2.769, 14.124], [5.395, 1.197, 18.554], [3.753, -0.188, 18.916], [3.544, -0.337, 21.067], [4.913, -0.333, 22.541], [-0.29, 4.917, 20.586], [7.681, 1.414, 20.778], [4.912, 6.666, 22.544], [-0.459, 8.483, 18.315], [-0.29, 8.416, 20.584], [4.085, 8.879, 16.799], [9.103, 3.133, 18.963], [6.21, 4.911, 22.17], [4.96, 8.416, 20.585], [3.614, 3.0, 18.951], [7.806, 4.576, 12.014], [7.355, 3.161, 22.593], [9.777, 1.28, 18.275], [8.196, 1.477, 16.962], [1.41, 7.867, 12.956], [8.631, 6.222, 13.149], [5.234, 2.615, 13.408], [0.206, 2.359, 16.661], [5.312, 9.648, 15.756], [5.733, 2.888, 15.104], [4.783, 4.88, 18.313], [9.776, 2.609, 11.991], [8.407, 4.838, 16.883]]}, "notes_on_the_results": {"known_limit": "Where our DFT code holds a lanthanide's 4f shell in the core, it uses pslibrary's PAW files with an added f projector. That projector was set by agreement with VASP, so a repeat in VASP isn't wholly independent. "}, "run_times": ["melt and quench of 2 cells with the learned potential PET-MAD, 64 runs (154 atoms): 1,965 to 4,939 s each on 4 vCPUs (AMD EPYC, Intel Xeon).", "r²SCAN relaxation in our DFT code, 126 runs (154 atoms): 100 to 594 s each on 16 vCPUs (AMD EPYC, Intel Xeon).", "HSE06 single point in our DFT code, 4 runs (154 atoms): 413 to 609 s each on 16 vCPUs (AMD EPYC)."]}